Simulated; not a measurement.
{"formula": "SnN2", "space_group": "Pa-3", "property": "band gap", "method": {"name": "HSE06, without phonons or spin–orbit coupling, but for the values that name the coupling", "program": "dft", "known_error": "In our tests on 150 semiconductors to which it gave 1 to 4 eV, HSE06 missed the measured gap by 0.3 eV on average, and was up to about 1 eV too narrow in ionic ones."}, "notes": ["HSE06's band edges were sought on its k-mesh, at points where the ground state's bands lie at or near their edges, and where its own levels pointed to a narrower gap. So a place that symmetry doesn't fix is usually taken from those bands, and is only rough.", "The change that spin–orbit coupling makes to the gap is from HSE06 made self-consistent with it.", "Coordinates of k are in the reciprocal axes of the conventional cell."], "structure": {"cell": {"a": 5.087}, "sites": [["Sn", "4a", 0, 0, 0], ["N", "8c", 0.4159, 0.4159, 0.4159]], "relaxed_in": "r²SCAN", "starting_structure": "a calculated one from the Open Quantum Materials Database"}, "values": {"band_gap_eV": 2.35, "gap_type": "indirect", "valence_top_at": "Γ", "conduction_bottom_at": "near k = (0.2, 0.2, 0.2)", "least_direct_gap_eV": 2.61, "least_direct_gap_at": "near k = (0.17, 0, 0)", "band_gap_with_spin_orbit_eV": 2.35, "least_direct_gap_with_spin_orbit_eV": 2.61}, "ground_state": {"method": "r²SCAN", "program": "dft", "energy_above_hull_meV_per_atom": 358, "band_gap_eV": 1.59, "band_gap_with_spin_orbit_eV": 1.59, "magnetic_order": "none"}, "run_times": {"this_property": ["HSE06 single point with band energies, 3 runs (12 atoms): from 15 s (32 k-points, bands at 2 k-points) to 18 s (5×5×5 k-mesh, bands at 1 k-point) on 16 vCPUs, summing to 50 s.", "HSE06+SOC single point with band energies (12 atoms, 32 k-points, bands at 2 k-points): 47 s on 16 vCPUs (AMD EPYC).", "Together these used 26 vCPU-minutes."]}}